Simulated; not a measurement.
{"formula": "LaCrAsO", "space_group": "P4/nmm", "property": "altermagnetism and spin splitting", "method": {"name": "r²SCAN", "program": "dft", "known_error": "Its classing of a given order agreed with a second analysis for all 137 antiferromagnets in our tests, so it is as sure as the calculated order and structure."}, "notes": ["In the calculated order, spins are opposed in all of the Cr–Cr pairs at 2.88 Å and in none at 4.07 Å. The real crystal's pattern can be another.", "The remaining notes are on the crystal's structure and ground state.", "r²SCAN can give a metal moments that are too large, or that the real one lacks, and can choose the wrong order."], "structure": {"origin_choice": 2, "cell": {"a": 4.074, "c": 9.11}, "sites": [["La", "2c", 0.25, 0.25, 0.3658], ["Cr", "2a", 0.75, 0.25, 0], ["As", "2c", 0.25, 0.25, 0.8347], ["O", "2b", 0.75, 0.25, 0.5]], "relaxed_in": "r²SCAN", "starting_structure": "a measured one from the Crystallography Open Database"}, "values": {"is_altermagnet": false, "largest_spin_moment_within_a_sphere_μB": 3.09}, "measured": ["Measured: ordered moment 1.57 μB (ZrCuSiAs-type tetragonal, for Cr, 300 K, powder neutron diffraction).", "Measured: ordered moment 1.568 μB (for Cr, 295 K, neutron powder diffraction at room temperature)."], "ground_state": {"method": "r²SCAN", "program": "dft", "energy_above_hull_meV_per_atom": 0, "magnetic_order": "antiferromagnetic"}, "notes_on_the_results": {"notes": ["It isn't an altermagnet, since a translation takes one spin's atoms to the other's, which makes the two spins' bands the same at every k-point. None of the orders that were searched is one."]}}